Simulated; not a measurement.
{"material": "Im-3m Mo(111) on P6₃/mmc Co(0001)", "family": "joints between two conductors", "design": {"substrate": "Co", "film": "Mo", "fit": 1}, "method": "One abrupt interface between two stoichiometric slabs in vacuum, at 0 K, with the film strained to the substrate. Indices are on the axes of each space group's standard setting. Each crystal was relaxed beforehand in r²SCAN+rVV10 in VASP. The learned potential PET-MAD ranked its faces and endings, and with D3 chose the arrangement, and but for magnetic metals and some other magnets set the film's thinning and inner displacements and each slab's far face, which DFT holds as they are. r²SCAN+rVV10 in our DFT code (PAW, 480 eV, dipole correction) relaxed up to 6 Å on each side of the interface, and the same atoms of each slab alone, for up to three pairs of endings. The values are those of the pair with the highest work of separation less the cost of its two cuts, which is the potential's less what the bare slabs gain in DFT.", "check_against_measurements": {"summary": "The works were compared with published values for 30 pairs. The 6 pairs of solid elements, whose values rest on estimated surface energies, were 0.27 J/m² off (root mean square), but the 24 of a metal on a carbide, nitride or boride, mostly measured as liquid drops and then raised by 28% (the median by which the solid metals' calculated surface energies exceed their liquids' measured surface tensions), were 1.3 J/m² too high on average, and their differences hardly beat predicting none (1.15 against 1.26 J/m²). The work functions of 41 faces, nearly all of elements, were 0.31 eV off, and 0.11 eV too low on average. Works between other compounds, and the distance, are unchecked. About a fifth of the library was added after this comparison: most of its magnets, ordered alloys and semimetals, every crystal of over 24 atoms, and those with Pr, Nd or a noble gas.", "properties": {"work of separation": {"bar": "missed, with an error in a change of 1.18 J/m², against a bar of 0.45 and 1.44 for predicting no change", "least_change_taken_as_resolved": "1.45 J/m²"}, "contact potential": {"bar": "missed, with an error in a change of 0.41 eV, against a bar of 0.30 and 0.82 for predicting no change", "least_change_taken_as_resolved": "0.45 eV"}}}, "warnings": ["Nothing tests how far the two crystals would react in time, or whether this interface could be grown. Other faces, endings or oxygen contents can give very different values."], "substrate": {"formula": "Co", "space_group": "P6_3/mmc", "lattice_lengths_A": [2.466, 2.466, 4.003], "face": "(0001)", "cells_in_the_ending": 1, "outer_planes_before_relaxing": "Co, Co at 2.0 Å", "bare_work_function_eV": 5.09}, "film": {"formula": "Mo", "space_group": "Im-3m", "lattice_lengths_A": [3.149, 3.149, 3.149], "face": "(111)", "cells_in_the_ending": 1, "outer_planes_before_relaxing": "Mo, Mo at 0.9 Å, Mo at 1.8 Å, Mo at 2.7 Å", "note": "The lattice lengths are the unstrained crystal's, and the bare levels the strained film's.", "bare_work_function_eV": 4.01}, "fit": "1 cell of Mo(111) on 3 of Co(0001), with [1-10] along [1-100], in 15.8 Å² and 31 atoms; the film is strained by −4.1% and −4.1% in the plane and +3.9% along its normal", "values": {"work_of_separation_J_per_m2": 3.98, "shortest_distance_across_A": 2.47, "contact_potential_eV": -1.07}, "standard_errors": {}, "definitions": {"work_of_separation_J_per_m2": "The energy to part the interface into two relaxed slabs, with the film still strained.", "shortest_distance_across_A": "The shortest distance between an atom of the substrate and one of the film.", "contact_potential_eV": "The film's work function less the substrate's, on the bare faces that join."}, "search": ["the learned potential PET-MAD, with D3's dispersion, relaxed 32 placings, and has a work of separation of 5.02 J/m² for this one", "Co ends, before relaxing and in one cell of its face, in Co, Co at 2.0 Å", "the potential has no spin, and was given Ni in place of Co", "in the search, ferromagnetic Co kept its bulk's structure throughout"], "other_endings": [], "bonding": "shortest distance across 2.47 Å (Mo–Co, the film's atom first); contacts within 1.17 times their covalent radii and 0.7 Å of both atoms' shortest: Mo–Co 38.0 per nm² at 2.47–3.02 Å", "structure": {"cell_A": [[0.0, 4.272, 0.0], [-3.699, -2.136, 0.0], [0.0, 0.0, 35.84]], "symbols": "Co Co Co Co Co Co Co Co Co Co Co Co Co Co Co Co Co Co Mo Mo Mo Mo Mo Mo Mo Mo Mo Mo Mo Mo Mo", "substrate_atoms": 18, "positions_from_the_learned_potential_A": [[-2.47, 1.42, 6.54], [-1.23, 0.71, 8.54], [-2.47, 1.42, 10.54], [-1.23, 0.71, 12.54], [-2.47, 1.42, 14.54], [-1.23, 0.71, 16.55], [-0.0, 1.42, 6.54], [-2.47, -1.42, 8.54], [-0.0, 1.42, 10.54], [-2.47, -1.42, 12.54], [-0.0, 1.42, 14.54], [-2.47, -1.42, 16.55], [-1.23, 3.56, 6.54], [-0.0, 2.85, 8.54], [-1.23, 3.56, 10.54], [-0.0, 2.85, 12.54], [-1.23, 3.56, 14.54], [-0.0, 2.85, 16.55], [-2.46, -0.02, 29.3], [-3.7, 2.12, 28.54], [-1.23, 2.12, 27.7], [-2.47, -0.01, 26.71], [-0.0, 4.26, 25.76], [-1.23, 2.12, 24.84], [-2.47, -0.01, 23.86], [-0.0, 4.26, 22.91], [-1.23, 2.12, 21.97], [-2.47, -0.01, 21.05], [-3.7, 2.13, 20.09], [-1.23, 2.13, 19.09], [-2.46, -0.01, 18.46]], "relaxed_positions_A": [[-2.47, 1.42, 6.54], [-1.23, 0.71, 8.54], [-2.47, 1.42, 10.54], [-1.23, 0.71, 12.5], [-2.47, 1.41, 14.55], [-1.18, 0.75, 16.51], [0.0, 1.42, 6.54], [-2.47, -1.42, 8.54], [0.0, 1.42, 10.54], [-2.47, -1.43, 12.5], [0.01, 1.43, 14.54], [-2.47, -1.49, 16.51], [-1.23, 3.56, 6.54], [0.0, 2.85, 8.54], [-1.23, 3.56, 10.54], [-0.0, 2.85, 12.5], [-1.25, 3.57, 14.54], [-0.06, 2.87, 16.52], [-2.46, -0.02, 29.41], [-3.7, 2.11, 28.64], [-1.23, 2.12, 27.81], [-2.47, -0.02, 26.81], [-0.0, 4.25, 25.86], [-1.24, 2.12, 24.94], [-2.47, -0.02, 23.96], [0.01, 4.26, 23.02], [-1.23, 2.13, 22.06], [-2.46, -0.01, 21.13], [-3.69, 2.14, 20.17], [-1.23, 2.12, 19.19], [-2.46, -0.01, 18.49]], "largest_force_eV_per_A": 0.044}, "run_times": ["structure search with the learned potential PET-MAD and D3 (31 atoms): 48 s on 16 vCPUs (Intel Xeon).", "r²SCAN+rVV10 relaxation of a slab in our DFT code, 3 runs (13 to 31 atoms): 23 to 129 s each on 16 vCPUs (AMD EPYC).", "r²SCAN+rVV10 single point of a slab in our DFT code, 3 runs (13 to 31 atoms): 20 to 217 s each on 16 vCPUs (AMD EPYC)."]}